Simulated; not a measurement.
{"formula": "Dy2TiO5", "space_group": "Pnma", "property": "electronic permittivity and Born charges", "method": {"name": "HSE06 perturbation theory, with the ions held, on the structure from r²SCAN", "program": "our DFT code", "known_error": "In our tests of HSE06 on 19 crystals without moments, the electronic permittivity was typically 2% from the measured one, and at worst 35% too low, but no tested crystal had 4f in the core."}, "notes": ["The indices and the reflectance, at normal incidence, hold well below the gap and above the vibrations, and the polarisability is by Clausius and Mossotti's relation. A single permittivity is a mean over directions, and the single index and the reflectance follow from the mean electronic permittivity. The principal indices are listed lowest first, and the birefringence is their spread.", "Tensors have x along a and y in the plane of a and b, and a Born tensor is that of the atom at its site's listed position, with a row for each direction of the field. An element's sites are numbered in the structure's order.", "The structure's stability wasn't tested in HSE06.", "The remaining notes are on the crystal's structure and ground state.", "Dy is calculated as trivalent, with its 4f electrons held in the core, so their moment and levels are left out. Its PAW file is pslibrary's, regenerated with an added f projector that was set by agreement with VASP.", "The gap in r²SCAN is usually too narrow, but the 4f levels that are left out, above all Pr's and Tb's, can really lie inside a wide gap, and make the real one narrower still."], "caution": "Some of these results are doubtful; see the notes after them.", "values": {"electronic_permittivity": 3.91, "refractive_index": 1.98, "principal_refractive_indices": [1.964, 1.985, 1.986], "birefringence": 0.022, "reflectance_below_the_gap": 0.108, "electronic_polarisability_Å3_per_formula_unit": 12.6, "electronic_permittivity_tensor": [[3.86, 0, 0], [0, 3.94, 0], [0, 0, 3.94]], "born_charges_e": [{"site": "Dy1", "mean": 4.0, "tensor": [[4.19, 0, 0.06], [0, 3.81, 0], [-0.35, 0, 4.01]]}, {"site": "Dy2", "mean": 3.75, "tensor": [[3.8, 0, 0.27], [0, 3.83, 0], [-0.05, 0, 3.62]]}, {"site": "Ti", "mean": 4.45, "tensor": [[3.75, 0, 0.15], [0, 4.97, 0], [0.45, 0, 4.63]]}, {"site": "O1", "mean": -2.24, "tensor": [[-3.56, 0, -0.78], [0, -1.81, 0], [-0.77, 0, -1.34]]}, {"site": "O2", "mean": -2.56, "tensor": [[-1.89, 0, -0.14], [0, -2.21, 0], [-0.31, 0, -3.59]]}, {"site": "O3", "mean": -2.52, "tensor": [[-2.19, 0, 0.36], [0, -2.34, 0], [0.37, 0, -3.04]]}, {"site": "O4", "mean": -2.44, "tensor": [[-1.6, 0, -0.06], [0, -3.92, 0], [0.1, 0, -1.8]]}, {"site": "O5", "mean": -2.44, "tensor": [[-2.5, 0, -0.08], [0, -2.34, 0], [-0.39, 0, -2.5]]}]}, "structure": {"cell": {"a": 10.326, "b": 3.681, "c": 11.233}, "sites": [["Dy", "4c", 0.1159, 0.25, 0.2237], ["Dy", "4c", 0.1364, 0.25, 0.5559], ["Ti", "4c", 0.1734, 0.25, 0.8809], ["O", "4c", 0.006, 0.25, 0.846], ["O", "4c", 0.2242, 0.25, 0.043], ["O", "4c", 0.2557, 0.25, 0.7297], ["O", "4c", 0.264, 0.25, 0.3836], ["O", "4c", 0.4937, 0.25, 0.105]], "relaxed_in": "r²SCAN", "starting_structure": "a calculated one from the Materials Project"}, "ground_state": {"method": "r²SCAN", "program": "our DFT code", "energy_above_hull_meV_per_atom": 0, "magnetic_order_without_4f_moments": "none"}, "notes_on_the_results": {"notes": ["The field's k-mesh was a little too coarse. So HSE06's response is corrected by two thirds of the change that r²SCAN shows from that mesh to a converged one, since HSE06's electronic permittivity changed by about that share in our tests. Uncorrected, the mean electronic permittivity is 3.87.", "The remaining notes are on the crystal's structure and ground state.", "Learned potentials relaxed some other structures of this formula and put them higher, and DFT didn't calculate them, so one may still be lower."]}, "run_times": {"this_property": ["Our DFT code, HSE06 single point (32 atoms, 6 k-points): 72 s on 16 vCPUs (AMD EPYC).", "Our DFT code, HSE06 DFPT permittivity and Born charges with their ground state (32 atoms, 6 k-points): 13 min on 16 vCPUs (AMD EPYC).", "Our DFT code, r²SCAN DFPT permittivity and Born charges with their ground state, 2 runs (32 atoms): 88 s (6 k-points) and 4.5 min (24 k-points, 128-point k-mesh for the field's response in a reduced basis) on 16 vCPUs (AMD EPYC).", "Together these used 5.4 vCPU-hours."]}}